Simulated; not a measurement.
{"formula": "Y3MgPd12", "space_group": "P4/mmm", "property": "relaxed structure and formation energy", "method": {"name": "r²SCAN", "program": "dft", "known_error": "On alloys and other crystals with few anions or none in our tests, it missed measured formation enthalpies by 0.05 eV per atom and volumes by 1.5% on average. Its competing phases and elements may have used any of our builds. Put on one zero, their energies agreed within 0.13 meV per atom in nine of ten, but about one magnetic run in fifty ended in another state."}, "notes": ["A learned potential took the relaxation's first steps, and DFT finished it. No distortion of lower symmetry was looked for, except any that an order of spins or orbitals brings, so the crystal may be unstable against one.", "The hull is built from a list of measured and predicted phases of these elements, in the same method. Most of those were relaxed by a learned potential and then loosely by DFT, which in a few left the potential's cell as it was.", "In our tests the cohesive energies of 22 transition metals missed by 0.4 eV per atom on average, and a compound carries its elements' errors in proportion.", "The states at the Fermi level are averaged over about 0.1 eV.", "A label such as Y1 counts that element's sites, in the structure's order.", "The formation energy is relative to hcp Y (ferromagnetic in r²SCAN, unlike the real metal; the moments lower that metal by about 40 meV per Y atom), hcp Mg and fcc Pd (ferromagnetic in r²SCAN, unlike the real metal; the moments lower that metal by about 10 meV per Pd atom).", "Our list of phases has no other structure of this formula, so none was compared."], "structure": {"cell": {"a": 4.078, "c": 16.061}, "sites": [["Y", "1a", 0, 0, 0], ["Y", "2g", 0, 0, 0.2569], ["Mg", "1b", 0, 0, 0.5], ["Pd", "1c", 0.5, 0.5, 0], ["Pd", "1d", 0.5, 0.5, 0.5], ["Pd", "2h", 0.5, 0.5, 0.2549], ["Pd", "4i", 0, 0.5, 0.1277], ["Pd", "4i", 0, 0.5, 0.3837]], "relaxed_in": "r²SCAN", "before_relaxation": {"source": "a calculated one from the Alexandria database", "space_group": "P4/mmm", "cell": {"a": 4.102, "c": 16.312}, "sites": [["Y", "1a", 0, 0, 0], ["Y", "2g", 0, 0, 0.2564], ["Mg", "1b", 0, 0, 0.5], ["Pd", "1c", 0.5, 0.5, 0], ["Pd", "1d", 0.5, 0.5, 0.5], ["Pd", "2h", 0.5, 0.5, 0.255], ["Pd", "4i", 0, 0.5, 0.1277], ["Pd", "4i", 0, 0.5, 0.3835]]}}, "values": {"formation_energy_eV_per_atom": -0.769, "energy_above_hull_meV_per_atom": 11, "cohesive_energy_eV_per_atom": 4.72, "band_gap_eV": 0.0, "states_at_fermi_level_per_eV_per_atom": 0.65, "unenhanced_sommerfeld_coefficient_mJ_per_K2_per_mol_of_atoms": 1.53, "density_g_per_cm3": 9.75, "volume_Å3_per_atom": 16.69, "magnetic_order": "none", "dimensions_of_bonding": 3, "is_polar": false, "nearest_neighbours_Å": {"Mg–Pd": 2.77, "Pd–Pd": 2.77, "Y–Pd": 2.88}, "neighbours": {"Y1 and Y2": "12 Pd at 2.88 to 2.91 Å [cuboctahedron]", "Mg": "12 Pd (8 at 2.77 and 4 at 2.88 Å) [cuboctahedron]", "Pd1, Pd3 and Pd4": "4 Y at 2.88 to 2.91 Å and 8 Pd at 2.88 to 2.90 Å [cuboctahedron]", "Pd2": "8 Pd at 2.77 Å and 4 Mg at 2.88 Å [cuboctahedron]", "Pd5": "2 Mg at 2.77 Å, 8 Pd (2 at 2.77, 4 at 2.88 and 2 at 2.90 Å) and 2 Y at 2.88 Å [cuboctahedron]"}, "shortest_distances_of_other_pairs_Å": {"Y–Mg": 3.9}, "lowest_mixture_of_other_formulas": [{"formula": "YPd3", "space_group": "Pm-3m", "share_of_atoms": 0.75, "formation_energy_eV_per_atom": -0.883, "structure_is_from": "the Materials Project"}, {"formula": "MgPd3", "space_group": "I4/mmm", "share_of_atoms": 0.25, "formation_energy_eV_per_atom": -0.471, "structure_is_from": "the Materials Project"}], "energy_above_that_mixture_meV_per_atom": 11}, "notes_on_the_results": {"notes": ["The relaxed crystal is itself among the listed phases, one from Alexandria.", "No lower state came from starting with parallel or opposed spins."]}, "run_times": {"relaxation_and_ground_state": ["The learned potential PET-MAD, first guess at the structure, which DFT may not use (16 atoms): 19 s on 4 vCPUs (AMD EPYC).", "r²SCAN single point, 5 runs (16 atoms): from 13 s (144 k-points, light settings) to 39 s (144 k-points, spin-polarised, light settings) on 4 vCPUs (Intel Xeon), summing to 2.2 min.", "r²SCAN single point, 4 runs: from 11 s (16 atoms, 768 k-points) to 54 s (32 atoms, 72 k-points, spin-polarised, light settings) on 16 vCPUs, summing to 2.1 min.", "r²SCAN relaxation (16 atoms, 243 k-points, 4 steps): 14 s on 16 vCPUs (Intel Xeon).", "r²SCAN single point with band energies (16 atoms, 196 k-points, bands at 103 k-points): 9 s on 16 vCPUs (AMD EPYC).", "Together these used 49 vCPU-minutes."]}}